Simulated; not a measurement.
{"formula": "Mg2InPN4", "space_group": "Pmn2_1", "property": "point defect", "of": {"defect": "N on In's site"}, "method": {"name": "HSE06 supercell at one k-point, with the atoms held where r²SCAN left them after a search in PBEsol, and corrected for its size", "program": "VASP 6.6.1, with our DFT code for the band gap and the permittivities, and pydefect 0.10.1 for the correction"}, "notes": ["Charges from +2 to −2 were calculated, in a supercell of 64 atoms whose images lie 10.0 Å apart. There, at one mean-value k-point, away from Γ, VASP relaxed 21 defect structures with PBEsol, and then, with r²SCAN, the best at each charge that the defect held. A relaxation stops, often at its first step in the second functional, once it is predicted to gain under 4 meV more in the first or 8 meV in the second, and that gain is counted. One that runs out of steps may have up to 50 meV left. The size correction (after Kumagai and Oba) uses a static permittivity of 7.8 to 9.9 by axis.", "Each charge's spin was chosen at a k-point that splits degenerate levels, and in PBEsol unless another came close there, so a higher one may be the true one. Only the nearest neighbours are listed, so longer bonds may be left out.", "The remaining notes are on the crystal's structure and ground state.", "The gap in r²SCAN is typically 20 to 30% too narrow, by our tests."], "caution": "Some of these results are doubtful; see the notes after them.", "values": {"host_band_gap_eV": 3.22, "stable_charges": null, "transition_levels": [{"charges": "+2/0", "above_valence_band_eV": 0.5, "below_conduction_band_eV": 2.72}, {"charges": "0/-1", "above_valence_band_eV": 2.19, "below_conduction_band_eV": 1.03}, {"charges": "-1/-2", "above_valence_band_eV": 2.95, "below_conduction_band_eV": 0.27}]}, "structure": {"cell": {"a": 6.433, "b": 5.662, "c": 5.23}, "sites": [["Mg", "4b", 0.2472, 0.169, 0], ["In", "2a", 0, 0.3522, 0.4981], ["P", "2a", 0, 0.676, 0.9925], ["N", "2a", 0, 0.3938, 0.0828], ["N", "2a", 0, 0.6898, 0.6775], ["N", "4b", 0.2078, 0.8188, 0.1046]], "relaxed_in": "r²SCAN", "starting_structure": "a calculated one from the Alexandria database"}, "ground_state": {"method": "r²SCAN", "program": "our DFT code", "energy_above_hull_meV_per_atom": 8, "magnetic_order": "none"}, "notes_on_the_results": {"notes": ["VASP then ran HSE06 on five of the defect's structures and on the perfect cell, with the atoms held. Those are the states that were stable in r²SCAN or might become so, and the hybrid hasn't tested any other charge. The valence-band top is the perfect cell's highest level, moved by r²SCAN's step from its k-point to the true top, and the gap of 3.2 eV is HSE06's by our DFT code.", "The study in r²SCAN has these doubts. A separate search, for the crystal's doping limits, found this defect lower, with a formation energy at the valence-band top of 4.52 eV at a charge of +3. So which charges are stable isn't settled, nor is any level or energy that this undercuts. The hybrid ran only on its structures, so a level beside a charge of +3 isn't settled here either.", "As the Fermi level rises through the gap, the defect's charge seems to go from +2 to 0, then −1, then −2. (+2/0) lies 0.50 eV above the valence-band top and 2.72 eV below the conduction-band bottom. It takes more than one electron at once (negative U), and there the charge +1 lies 0.35 eV higher. (0/−1) lies 2.19 eV above the valence-band top and 1.03 eV below the conduction-band bottom. (−1/−2) lies 2.95 eV above the valence-band top and 0.27 eV below the conduction-band bottom.", "Counting from the valence-band top, the study from r²SCAN's energies, in the same gap, has (+2/0) at 0.41 eV; (0/−1) at 2.18 eV; (−1/−2) at 3.06 eV.", "At a charge of +2, it has 3 N at 1.35 to 1.41 Å, where In had 4 N at 2.13 to 2.19 Å (of which 1 N is now 3.20 Å away), and lies 0.7 Å off the site, and 3 N atoms have moved 0.6 to 0.7 Å towards the defect's site. At a charge of 0, it has 1 N at 1.15 Å, where In had 4 N at 2.13 to 2.19 Å (of which 3 N are now 2.55 Å away), and lies 0.3 Å off the site, and one N atom has moved 0.8 Å towards the defect's site. At a charge of −1, with one unpaired electron and 75% of the atoms' spin on one N, it has 1 N at 1.26 Å, where In had 4 N at 2.13 to 2.19 Å (of which 3 N are now 2.55 to 3.00 Å away), and lies 0.7 Å off the site. At a charge of −2, with two unpaired electrons and 70% of the atoms' spin on one N, it has 1 N at 1.34 Å, where In had 4 N at 2.13 to 2.19 Å (of which 3 N are now 2.92 to 3.12 Å away), and lies 1.2 Å off the site.", "At a charge of −1, HSE06 leaves a force of 2.0 eV/Å, net of any in the perfect cell, on an atom, so that state might gain up to some tenths of an eV by relaxing.", "That near the conduction-band bottom, and at so high a charge, (−1/−2) may not lie in the gap at all, given the error of the correction for the cell's size.", "In r²SCAN another spin lay about as low at a charge of −2. The hybrid wasn't run with that spin, so such a charge may be more stable than it seems here.", "HSE06 often makes so wide a gap too narrow, by a few tenths of an eV or, in the widest, by over 2 eV, so levels may lie further from one edge or both than is given, and one just inside the true gap may be missed."], "on_the_method": {"known_error": "This sort of defect wasn't checked systematically, but donors' levels deeper than 0.1 eV were 0.3 eV from measured ones on average, and anion vacancies' 0.5 eV."}}, "run_times": {"this_property": ["Our DFT code, r²SCAN single point (16 atoms, 48 k-points): 7 s on 4 vCPUs (Intel Xeon 6975P-C).", "Our DFT code, HSE06 single point with band energies (16 atoms, 54 k-points, bands at 2 k-points): 54 s on 16 vCPUs (AMD EPYC).", "Our DFT code, r²SCAN single point with band energies (16 atoms, 108 k-points, bands at 4 k-points): 18 s on 4 vCPUs (AMD EPYC).", "Our DFT code, r²SCAN DFPT Γ-point phonons, permittivity and Born charges with their ground state (16 atoms, 96 k-points, further k-points of its own for the field's response): 52 s on 16 vCPUs (AMD EPYC).", "pydefect, finite-size charge corrections, 25 runs: 2 to 3 s each on 4 vCPUs (AMD EPYC), summing to 53 s.", "Its runs, timed or not, include those on the perfect crystal, and the semilocal search for the defect's structures."]}}